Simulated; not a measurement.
{"material": "HfSi₂ on F-terminated diamond(001)", "family": "contacts to diamond", "design": {"semiconductor": "diamond", "face": "(001)", "contact": "HfSi2", "termination": "F"}, "name": "HfSi₂ on F-terminated diamond(001)", "semiconductor": "diamond", "semiconductor_face": "(001)", "contact": "HfSi2", "contact_structure": "C49", "contact_space_group": "Cmcm", "spin": "none, so any magnetic order is left out", "terminating_element": "F", "segregated_element": null, "method": "Periodic cells of alternating semiconductor and contact, each with two interfaces and its own orientation of the contact, which takes the strain. The learned potential PET-MAD chose each cell's endings and arrangement. Our DFT code then relaxed all but the semiconductor's middle in r²SCAN (PAW, 480 eV). A barrier joins r²SCAN's Fermi level to the bulk's HSE06 band edges through the electrostatic potential in that middle, with spin–orbit coupling in the valence edge. It and the interface energy are means of the cell's two interfaces. The interface energy is against the bulk semiconductor and the strained contact, whose strain energy is the learned potential's, at the chemical potentials given, which are in the middle of any range that is left free, and against the pure element for any added atoms. That with no reservoir has each cell at the potentials that favour it least, of those that the two crystals allow. A relaxation has settled once its forces are under 0.12 eV/Å and the next step promises under 0.03 eV, or once they are under 0.35 eV/Å and two steps have gained under 0.03 eV.", "check_against_measurements": {"summary": "This method failed its comparison with measurements on such contacts. Against published hole barriers of 38 contacts on bare or terminated diamond, it was 0.62 eV off (root mean square), and 0.31 eV too high on average. The difference between two contacts or terminations was 0.66 eV off, which ties with the 0.67 eV of predicting none. Compounds and interface energies are unchecked. That comparison came before terminated faces were made to keep their order, and a rerun of most of those cases was no better. The calculated gap is 5.30 eV, against a measured 5.47 (as quoted by Baumann and Nemanich, Journal of Applied Physics 83, 2072, 1998). So these values are this method's, and aren't known to be a real contact's.", "properties": {}}, "notes": ["with one cell, the barrier is that of the arrangement found, and another search could give a different one", "the interface energy includes the added atoms' binding, against their own gas or crystal, so it can be negative", "every interface is clean and at 0 K; the search lets the outer 3 to 4 Å of each crystal mix, which for a reactive metal can take up most or all of the contact, as that may be only 11 Å thick", "the search is short and can miss the lowest arrangement, and the barriers have no image lowering or band bending", "the k-mesh is shifted to leave out the zone's centre, so states at a band's very edge aren't sampled; a negative barrier means that the Fermi level lies in the band, and its size is rough", "VASP supplied the band edges' small steps from the k-mesh to the true extrema, and the spin–orbit shift", "each face has one terminating atom for each of its outer atoms, and the search favoured arrangements that keep that layer on it under the contact"], "caution": "Some of these results are doubtful; see the notes after them.", "electron_barrier_eV": 1.12, "hole_barrier_eV": 4.18, "hse06_band_gap_eV": 5.3, "interface_energy_J_per_m2": -2.77, "interface_energy_with_no_reservoir_J_per_m2": -2.23, "values_are": "means over the cells", "cells_without_a_result": 0, "barrier_standard_error_eV": 0.23, "barrier_standard_error_is": "from the 0.23 eV by which such a contact's cells usually scatter", "chemical_potentials_against_the_elements_eV": {"C": 0.0, "Hf": -0.84, "Si": -0.42}, "cells": [{"contact_face": "(010)", "contact_strains_percent": [-2.2, -2.6], "area_angstrom2": 25.4, "formula": "C88F8Hf12Si20", "electron_barrier_eV": 1.12, "hole_barrier_eV": 4.18, "interface_energy_J_per_m2": -2.77, "rough_electron_barriers_at_the_semiconductors_upper_and_lower_faces_from_the_field_in_its_middle_eV": [0.95, 1.28], "k_mesh": [6, 6, 1], "largest_force_eV_per_angstrom": 0.565, "relaxation_settled": false, "thickest_mixed_layer_angstrom": 0.0, "contact_atoms": 32, "contact_atoms_over_3.6_angstrom_from_the_semiconductors": 32, "structure_from_the_learned_potential": {"lattice_angstrom": [[5.035, 0.0, 0.0], [0.0, 5.035, 0.0], [0.002, -1.282, 43.827]], "species": ["Hf", "Hf", "Si", "Si", "Si", "Si", "Hf", "Hf", "F", "F", "F", "F", "C", "C", "C", "C", "C", "C", "C", "C", "C", "C", "C", "C", "C", "C", "C", "C", "C", "C", "C", "C", "C", "C", "C", "C", "C", "C", "C", "C", "C", "C", "C", "C", "C", "C", "C", "C", "C", "C", "C", "C", "C", "C", "C", "C", "C", "C", "C", "C", "C", "C", "C", "C", "C", "C", "C", "C", "C", "C", "C", "C", "C", "C", "C", "C", "C", "C", "C", "C", "C", "C", "C", "C", "C", "C", "C", "C", "C", "C", "C", "C", "C", "C", "C", "C", "C", "C", "C", "C", "F", "F", "F", "F", "Hf", "Hf", "Si", "Si", "Si", "Si", "Hf", "Hf", "Si", "Si", "Si", "Si", "Hf", "Hf", "Si", "Si", "Si", "Si", "Hf", "Hf", "Si", "Si", "Si", "Si"], "cartesian_positions_angstrom": [[1.222, 0.015, -16.531], [3.74, 2.533, -16.53], [3.74, 0.015, -15.664], [1.223, 2.533, -15.663], [2.478, 1.261, -14.057], [5.004, 3.797, -14.058], [4.997, 1.281, -13.54], [2.488, 3.775, -13.536], [0.011, 1.278, -11.03], [2.525, 3.756, -11.024], [5.041, 3.824, -10.952], [2.52, 1.218, -10.948], [5.041, 1.719, -9.692], [2.516, 3.312, -9.688], [-0.001, 3.331, -9.678], [2.522, 1.707, -9.675], [3.775, 3.704, -8.909], [3.782, 1.335, -8.907], [1.261, 3.699, -8.904], [1.262, 1.333, -8.905], [3.776, 5.037, -8.086], [1.26, 0.001, -8.088], [3.782, 2.517, -7.916], [1.264, 2.515, -7.913], [5.038, 5.035, -7.158], [2.52, 0.003, -7.16], [5.037, 2.519, -7.058], [2.521, 2.516, -7.061], [0.001, 1.244, -6.218], [2.522, 3.794, -6.219], [5.034, 3.791, -6.22], [2.52, 1.245, -6.219], [1.259, 3.791, -5.334], [1.262, 1.247, -5.332], [3.779, 1.246, -5.33], [3.778, 3.792, -5.329], [1.258, 2.519, -4.447], [3.776, 2.518, -4.448], [3.777, 0.002, -4.436], [1.26, 5.037, -4.44], [2.518, 2.518, -3.561], [2.518, 0.0, -3.561], [0.0, 2.518, -3.561], [0.0, 0.0, -3.561], [2.518, 3.777, -2.67], [2.518, 1.259, -2.67], [0.0, 3.777, -2.67], [0.0, 1.259, -2.67], [3.777, 1.259, -1.78], [3.777, 3.777, -1.78], [1.259, 1.259, -1.78], [1.259, 3.777, -1.78], [3.777, 2.518, -0.89], [3.777, 5.036, -0.89], [1.259, 2.518, -0.89], [1.259, 5.036, -0.89], [0.0, 0.0, 0.0], [0.0, 2.518, 0.0], [2.518, 0.0, 0.0], [2.518, 2.518, 0.0], [0.0, 1.259, 0.89], [0.0, 3.777, 0.89], [2.518, 1.259, 0.89], [2.518, 3.777, 0.89], [1.259, 3.777, 1.78], [1.259, 1.259, 1.78], [3.777, 3.777, 1.78], [3.777, 1.259, 1.78], [1.259, 0.0, 2.67], [1.259, 2.518, 2.67], [3.777, 0.0, 2.67], [3.777, 2.518, 2.67], [2.518, 2.518, 3.561], [2.518, 0.0, 3.561], [5.036, 2.518, 3.561], [5.036, 0.0, 3.561], [2.52, 3.793, 4.452], [5.038, 3.787, 4.448], [2.521, 1.245, 4.454], [5.037, 1.246, 4.448], [3.781, 3.79, 5.338], [1.259, 3.791, 5.34], [1.258, 1.244, 5.34], [3.781, 1.243, 5.34], [1.26, 2.517, 6.181], [3.778, 2.518, 6.178], [3.778, 5.033, 6.285], [1.257, 5.035, 6.282], [2.522, 2.518, 7.036], [5.034, 2.52, 7.037], [2.516, 5.035, 7.212], [0.002, -0.004, 7.216], [2.521, 1.338, 8.024], [5.036, 1.338, 8.03], [5.04, 3.696, 8.031], [2.515, 3.697, 8.024], [3.775, 1.724, 8.808], [3.777, 3.333, 8.795], [1.266, 1.704, 8.799], [1.262, 3.31, 8.812], [3.783, 3.818, 10.074], [1.273, 1.203, 10.069], [3.774, 1.282, 10.15], [1.267, 3.759, 10.151], [3.732, 1.268, 12.654], [1.224, 3.76, 12.654], [1.212, 1.245, 13.166], [3.74, 3.784, 13.166], [4.997, 2.514, 14.78], [2.479, -0.004, 14.781], [2.479, 2.514, 15.651], [4.997, -0.003, 15.652], [3.74, 3.773, 17.764], [1.222, 1.255, 17.764], [3.739, 1.257, 17.764], [1.222, 3.774, 17.764], [4.998, 2.513, 19.89], [2.481, -0.005, 19.89], [2.481, 2.513, 20.693], [4.998, -0.005, 20.693], [3.74, 1.252, 22.251], [1.222, 3.77, 22.251], [1.222, 1.253, 23.056], [3.74, 3.77, 23.056], [2.482, 2.511, 25.181], [4.999, -0.006, 25.181], [2.482, -0.005, 25.181], [5.0, 2.513, 25.181]]}, "structure_relaxed_in_r2scan": {"lattice_angstrom": [[5.035, 0.0, 0.0], [0.0, 5.035, 0.0], [-0.023, -1.25, 45.89]], "species": ["Hf", "Hf", "Si", "Si", "Si", "Si", "Hf", "Hf", "F", "F", "F", "F", "C", "C", "C", "C", "C", "C", "C", "C", "C", "C", "C", "C", "C", "C", "C", "C", "C", "C", "C", "C", "C", "C", "C", "C", "C", "C", "C", "C", "C", "C", "C", "C", "C", "C", "C", "C", "C", "C", "C", "C", "C", "C", "C", "C", "C", "C", "C", "C", "C", "C", "C", "C", "C", "C", "C", "C", "C", "C", "C", "C", "C", "C", "C", "C", "C", "C", "C", "C", "C", "C", "C", "C", "C", "C", "C", "C", "C", "C", "C", "C", "C", "C", "C", "C", "C", "C", "C", "C", "F", "F", "F", "F", "Hf", "Hf", "Si", "Si", "Si", "Si", "Hf", "Hf", "Si", "Si", "Si", "Si", "Hf", "Hf", "Si", "Si", "Si", "Si", "Hf", "Hf", "Si", "Si", "Si", "Si"], "cartesian_positions_angstrom": [[1.336, 0.072, -17.926], [3.706, 2.442, -17.926], [3.921, -0.143, -16.909], [1.115, 2.662, -16.887], [2.525, 1.252, -15.654], [5.059, 3.753, -13.955], [5.042, 1.24, -14.886], [2.539, 3.77, -14.89], [0.0, 1.273, -10.993], [2.522, 3.798, -10.979], [5.035, 3.81, -10.974], [2.517, 1.273, -10.996], [5.036, 1.714, -9.723], [2.515, 3.334, -9.717], [-0.001, 3.335, -9.709], [2.518, 1.712, -9.722], [3.776, 3.7, -8.906], [3.779, 1.338, -8.916], [1.256, 3.701, -8.904], [1.26, 1.34, -8.916], [3.776, 5.037, -8.098], [1.258, 0.002, -8.098], [3.776, 2.519, -7.928], [1.259, 2.519, -7.926], [5.035, 5.037, -7.172], [2.517, 0.002, -7.174], [5.035, 2.517, -7.073], [2.519, 2.519, -7.073], [-0.0, 1.247, -6.233], [2.518, 3.791, -6.232], [5.034, 3.789, -6.232], [2.518, 1.247, -6.234], [1.259, 3.789, -5.342], [1.259, 1.246, -5.342], [3.777, 1.247, -5.342], [3.776, 3.789, -5.34], [1.259, 2.518, -4.454], [3.776, 2.517, -4.454], [3.776, 0.001, -4.448], [1.258, 5.035, -4.448], [2.518, 2.518, -3.561], [2.518, 0.0, -3.561], [0.0, 2.518, -3.561], [0.0, 0.0, -3.561], [2.518, 3.777, -2.67], [2.518, 1.259, -2.67], [0.0, 3.777, -2.67], [0.0, 1.259, -2.67], [3.777, 1.259, -1.78], [3.777, 3.777, -1.78], [1.259, 1.259, -1.78], [1.259, 3.777, -1.78], [3.777, 2.518, -0.89], [3.777, 5.036, -0.89], [1.259, 2.518, -0.89], [1.259, 5.036, -0.89], [0.0, 0.0, 0.0], [0.0, 2.518, 0.0], [2.518, 0.0, 0.0], [2.518, 2.518, 0.0], [0.0, 1.259, 0.89], [0.0, 3.777, 0.89], [2.518, 1.259, 0.89], [2.518, 3.777, 0.89], [1.259, 3.777, 1.78], [1.259, 1.259, 1.78], [3.777, 3.777, 1.78], [3.777, 1.259, 1.78], [1.259, 0.0, 2.67], [1.259, 2.518, 2.67], [3.777, 0.0, 2.67], [3.777, 2.518, 2.67], [2.518, 2.518, 3.561], [2.518, 0.0, 3.561], [5.036, 2.518, 3.561], [5.036, 0.0, 3.561], [2.518, 3.79, 4.452], [5.034, 3.79, 4.452], [2.518, 1.246, 4.45], [5.034, 1.246, 4.45], [3.776, 3.791, 5.344], [1.258, 3.791, 5.343], [1.258, 1.246, 5.337], [3.775, 1.248, 5.342], [1.258, 2.514, 6.178], [3.776, 2.519, 6.18], [3.774, 5.038, 6.282], [1.257, 5.042, 6.284], [2.515, 2.518, 7.034], [5.036, 2.518, 7.034], [2.516, 5.041, 7.211], [-0.003, 0.005, 7.21], [2.516, 1.344, 8.028], [5.032, 1.343, 8.028], [5.034, 3.701, 8.011], [2.515, 3.7, 8.012], [3.774, 1.727, 8.83], [3.774, 3.335, 8.795], [1.256, 1.719, 8.829], [1.257, 3.333, 8.82], [3.777, 3.849, 10.051], [1.255, 1.284, 10.105], [3.776, 1.304, 10.114], [1.257, 3.798, 10.088], [3.757, 1.261, 13.331], [1.243, 3.781, 13.338], [1.24, 1.264, 13.986], [3.762, 3.777, 12.608], [4.901, 2.638, 15.361], [2.615, -0.108, 15.363], [2.429, 2.455, 16.315], [5.085, 0.074, 16.316], [3.757, 3.783, 18.418], [1.239, 1.266, 18.456], [3.757, 1.265, 18.409], [1.239, 3.783, 18.409], [5.011, 2.53, 20.568], [2.502, 0.003, 20.568], [2.495, 2.522, 21.336], [5.018, 0.01, 21.336], [3.754, 1.264, 22.9], [1.241, 3.787, 22.9], [1.233, 1.272, 23.687], [3.762, 3.779, 23.686], [2.497, 2.526, 25.848], [5.015, 0.008, 25.848], [2.497, 0.008, 25.812], [5.015, 2.526, 25.838]]}}], "notes_on_the_results": {"notes": ["the relaxation of cell 1 stopped before it had settled, so those values aren't a fully relaxed interface's", "the search could add or remove atoms at the chemical potentials given, as if from a reservoir, and the interface energy includes what that gained; had the two crystals been their only source, with pure elements left over, the same cells would give −2.23 J/m², or less if those elements reacted in turn"]}, "run_times": ["structure search with the learned potential PET-MAD (128 atoms): 1,144 s on 16 vCPUs (AMD EPYC).", "r²SCAN relaxation in our DFT code (128 atoms): 728 s on 16 vCPUs (AMD EPYC).", "r²SCAN single point in our DFT code (128 atoms): 333 s on 16 vCPUs (AMD EPYC)."]}